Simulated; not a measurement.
{"formula": "Ba3In9Sn2", "space_group": "Immm", "property": "plasma frequency and Fermi velocity", "method": {"name": "r²SCAN", "program": "The DFT code and BoltzTraP2 26.3.1", "known_error": "In our tests on 28 metals, its plasma frequencies missed the measured ones by 13% in the median and were mostly too high, most of all in the magnets Fe and FeSn, at 1.7 and 2.6 times the measured."}, "notes": ["BoltzTraP2 interpolated the bands from 4063 irreducible k-points. The sums over the Fermi surface are at 300 K, without spin–orbit coupling. The plasma frequency is Drude's, unscreened. All electrons are taken to have one mean free path λ, which isn't calculated. Correlations that make electrons heavier are left out.", "The remaining notes are on the crystal's structure and ground state.", "r²SCAN puts grey tin, the reference for Sn, about 0.1 eV per atom too far below white tin, the metal (against the real difference in Mehl et al., arXiv:2010.07168). So a metal's formation energy can be about 0.1 eV too high for each Sn atom, as our fit to measured intermetallics also finds, with a wide scatter. That changes its energy above the hull only where elemental Sn is a competing phase."], "values": {"plasma_frequency_eV": 3.53, "rms_fermi_velocity_1e5_m_per_s": 6.01, "resistivity_times_mean_free_path_1e-16_ohm_m2": 25.8, "lowest_plasma_frequency_eV": 3.42, "highest_plasma_frequency_eV": 3.61, "resistivity_times_mean_free_path_along_best_axis_1e-16_ohm_m2": 24.5, "resistivity_times_mean_free_path_along_worst_axis_1e-16_ohm_m2": 26.5}, "structure": {"cell": {"a": 5.033, "b": 11.379, "c": 14.858}, "sites": [["Ba", "2a", 0, 0, 0], ["Ba", "4i", 0, 0, 0.3182], ["In", "2d", 0.5, 0, 0.5], ["In", "8l", 0, 0.2711, 0.147], ["In", "8l", 0, 0.3724, 0.3354], ["Sn", "4h", 0, 0.2173, 0.5]], "relaxed_in": "r²SCAN", "starting_structure": "a calculated one from the Alexandria database"}, "ground_state": {"method": "r²SCAN", "program": "dft", "energy_above_hull_meV_per_atom": 55, "magnetic_order": "none"}, "notes_on_the_results": {"notes": ["The plasma frequency is 3.61 eV along a, 3.57 along c and 3.42 along b, with a root mean square of 3.53. On their own k-mesh, these sums have 0.40 states per eV and atom at the Fermi level.", "The resistivity times λ is 24.5 × 10⁻¹⁶ Ω m² along a, 26.4 along c and 26.5 along b, with a harmonic mean of 25.8."]}, "run_times": {"this_property": ["r²SCAN single point with band energies, 12 runs (14 atoms, 135 k-points): from 10 s (bands at 37 k-points) to 3.4 min (bands at 2,031 k-points) on 16 vCPUs (AMD EPYC), summing to 14 min.", "BoltzTraP2, band interpolation and Boltzmann transport, 5 runs (14 atoms, 6 bands): from 3 s (37 irreducible k-points) to 13 s (1,491 irreducible k-points) on 4 vCPUs (AMD EPYC), summing to 30 s.", "BoltzTraP2, band interpolation and Boltzmann transport (14 atoms, 6 bands, 4,063 irreducible k-points): 56 s on 32 vCPUs (AMD EPYC).", "Together these used 4.4 vCPU-hours."]}}